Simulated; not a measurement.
{"fragment": "Al(hfac)Cl", "formula": "AlC5HO2ClF6", "abbreviations": {"hfac": "hexafluoroacetylacetonate, C5HO2F6"}, "face": "η₂-CuAl(001)", "about": "Part of a network of reactions for the thermal atomic layer deposition of CuAl on itself. The slab was cut from the crystal at rev-vdW-DF2's lattice (a = 12.064, b = 4.085, c = 6.914 Å), and is 11.3 Å thick, with its lowest 70% of atoms held and Al and Cu outermost. That cell is monoclinic, with β = 124.9°. In rev-vdW-DF2 it had the lowest surface energy of 43 endings of 6 low-index faces that aren't polar, each in its smallest cell, at chemical potentials midway between those of the film's equilibria with its two neighbouring solids. In rev-vdW-DF2's tests of this slab with Cl, CO and an adatom, a finer k-mesh than the energies' moved an energy of adsorption by up to 0.02 eV (1.6%), a wider cell (where the site was the same) by 0.01 eV (1.1%), and more held layers by 0.05 eV (3.6%), where the percentages are of those energies' mean size. The film is taken to be this form of the crystal, though it may grow in another, or be amorphous.", "method": "Plane-wave PAW DFT. rev-vdW-DF2 made the structures and vibrations, from starts that learned potentials proposed, and r²SCAN+rVV10, optB88-vdW and RPBE are single points on those structures. optB88-vdW is close kin to rev-vdW-DF2, so their agreement shows little, and RPBE has no dispersion, so it binds large fragments too weakly. A star marks what is adsorbed. Each fragment is alone in its cell on a clean face, where a film that grows is crowded and rough. Energies are electronic, with no zero-point energy unless they say so. The slab is Al72Cu66, with its lowest 96 atoms held, in a cell of 1.48 nm² by 30 Å, with a dipole correction. Its k-mesh is 2×2 shifted for structures and 3×3 shifted for energies, which are extrapolated from a Gaussian smearing of 0.2 eV. Each energy had a search for lower electronic states. rev-vdW-DF2's also tested for a magnet, and the other methods have spin only where it found one. Free molecules and solids were relaxed in rev-vdW-DF2 too, in cells and meshes of their own, and each method has one cutoff for them and the slab. Atoms count as bonded within 1.22 times the sum of their covalent radii plus 0.1 Å, and hollows of different stacking aren't told apart. Wavenumbers are with the slab held still, so by the reduced mass the stretch of a bond to one of its atoms is too low, by up to about half where that atom is much the lighter.", "search": "The learned potential PET-MAD relaxed 112 starts, which were made by docking it at random sites. It then tried 96 changes to the lowest. Another learned potential relaxed 144 more starts. DFT relaxed 4 of the proposed structures.", "known_errors": ["Against 9 binding energies of H, O and small molecules on Ru, Rh and Ir, derived from measurements, the mean absolute error was 0.33 eV (29% of the mean size) in rev-vdW-DF2, 0.49 (43%) in r²SCAN+rVV10, 0.33 (29%) in optB88-vdW and 0.29 (25%) in RPBE. In rev-vdW-DF2, all of them were too strong. RPBE's error is mostly that of NH₃ and two alkanes, which it binds too weakly or not at all. In rev-vdW-DF2, 7 differences between them of over 0.2 eV (0.61 on average) were 25% off, and 100% had the right sign. So rev-vdW-DF2 missed our pass mark (0.2 eV and 25%, with differences under 50% off and 85% right in sign). Trends between faces are barely tested. No measured case had a halogen, a precursor or a large ligand, or was on Mo or a compound.", "In all 26 whole reactions that were checked against tabulated enthalpies (of metal halides, carbonyls and RuO₄), all four methods put the way from the gaseous precursor to the film too far uphill, by a mean 1.6 to 1.9 eV a molecule (47% to 57% of the mean size). Their spread doesn't show this error, and how it's shared among the steps is unknown.", "A random 75 early fragments were searched again, about three times as hard and from another seed. In rev-vdW-DF2 that found a state over 0.1 eV lower (3% of a mean formation energy) in 6 of them, by at most 0.8 eV. The larger ones among them had had about 50 to 65 starts on PET-MAD, where later ones have 112."], "first_starts_that_became_something_else_on_PET-MAD": {"Al(CF2C(O)CHC(CF3)O)Cl* + F*": 27, "Al(CF2C(O)CHC(CF3)O)ClF*": 7, "Al(CF2C(O)CHC(CF2)O)Cl* + 2 F*": 3, "Al(CF2C(O)CHC(CF2)O)ClF* + F*": 3, "others": 7}, "formation_energy_eV": {"reaction": "Al(solid) + HCl(g) + 2 H2O(g) + 5 CH4(g) + 6 HF(g) → Al(hfac)Cl* + 15 H2(g)", "rev-vdW-DF2": 4.16, "r²SCAN+rVV10": 4.58, "optB88-vdW": 3.42, "RPBE": 7.68, "range": "4.26 eV, 86% of their mean size (1.16 eV without RPBE)", "signs": "agree"}, "in_rev-vdW-DF2": {"bonded": "Al to 2 Al and 1 Cu; O to 1 Al (×2); C to 1 Al", "bonds_to_the_slab_Å": {"Al1–Cu(s)": [2.35], "Al1–Al(s)": [2.88, 2.88], "O3–Al(s)": [1.91], "C7–Al(s)": [2.16], "O8–Al(s)": [1.94]}, "own_bonds_Å": {"Al1–Cl2": 2.11, "Al1–O3": 1.88, "O3–C4": 1.39, "C4–C5": 1.34, "C5–C7": 1.48, "Al1–O8": 1.86, "C7–O8": 1.46, "C7–C9": 1.52, "C9–F10": 1.37, "C9–F11": 1.36, "C9–F12": 1.36, "C4–C13": 1.5, "C13–F14": 1.39, "C13–F15": 1.35, "C13–F16": 1.34}, "bader_charge_e": -1.3, "bader_charges_e": {"Al1": 2.21, "Cl2": -0.81, "O3": -1.45, "C4": 0.48, "C5": -0.02, "C7": -0.01, "O8": -1.4, "C9": 1.7, "F10": -0.66, "F11": -0.64, "F12": -0.62, "C13": 1.72, "F14": -0.65, "F15": -0.62, "F16": -0.63}, "work_function_eV": {"clean": 4.1, "with_it": 4.82}, "d_band_centre_of_the_bonded_atoms_when_clean_eV": -3.42, "largest_move_of_a_slab_atom_Å": 0.42, "poses_and_their_eV_above_it_on_the_structures_mesh": [["Al to 2 Al and 1 Cu; O to 1 Al (×2); C to 1 Al", 0.0], ["Al to 2 Al and 1 Cu; O to 1 Al (×2); C to 1 Al; F to 1 Al", 0.03], ["Al to 2 Al and 1 Cu; O to 1 Al (×2); C to 1 Al", 0.18]], "structure_Å": "Al1 0.00 0.00 2.10; Cl2 0.88 0.15 4.01; O3 -1.45 1.19 1.98; C4 -2.57 0.85 2.72; C5 -3.00 -0.42 2.82; H6 -3.89 -0.61 3.42; C7 -2.44 -1.58 2.10; O8 -1.00 -1.56 1.87; C9 -2.70 -2.84 2.92; F10 -2.12 -3.95 2.38; F11 -4.03 -3.09 3.04; F12 -2.21 -2.74 4.18; C13 -3.23 2.02 3.39; F14 -3.72 2.92 2.44; F15 -2.37 2.73 4.15; F16 -4.28 1.66 4.14; Cu(s) 0.78 0.19 -0.11; Al(s) -1.31 1.64 0.12; Al(s) -0.17 -2.18 0.23; Al(s) -3.46 -1.38 0.20"}, "run_times": ["a search for a fragment's poses with the learned potential PET-MAD (154 atoms): 3,319 s on 16 vCPUs (Intel Xeon).", "relaxations with a learned potential, and not DFT (154 atoms): 41 s on one shared H100.", "rev-vdW-DF2 relaxation of a slab, 5 runs (138 to 154 atoms): 83 to 305 s each on 16 vCPUs (AMD EPYC, Intel Xeon).", "rev-vdW-DF2 single point on a slab, with a search for lower electronic states, 2 runs (138 atoms): 58 to 892 s each on 16 vCPUs (AMD EPYC, Intel Xeon).", "r²SCAN+rVV10 single point on a slab, with a search for lower electronic states, 2 runs (138 to 154 atoms): 311 to 346 s each on 16 vCPUs (AMD EPYC).", "optB88-vdW single point on a slab, with a search for lower electronic states, 2 runs (138 to 154 atoms): 238 to 370 s each on 16 vCPUs (Intel Xeon).", "RPBE single point on a slab, with a search for lower electronic states, 2 runs (138 to 154 atoms): 112 to 166 s each on 16 vCPUs (AMD EPYC, Intel Xeon).", "a run of the DFT code that needed more memory, 2 runs (154 atoms): 2,079 to 3,289 s each on 16 vCPUs (Intel Xeon).", "rev-vdW-DF2 single point on a slab, with a search for lower electronic states, 2 runs (154 atoms): 476 to 583 s each on 32 vCPUs (AMD EPYC, Intel Xeon).", "rev-vdW-DF2 force constants of an adsorbate by finite differences in the DFT code, 3 runs (154 atoms): 1,026 to 1,374 s each on 16 vCPUs (AMD EPYC)."]}